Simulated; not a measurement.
{"formula": "InAlCr2O6", "space_group": "R3", "property": "magnetocrystalline anisotropy and orbital moments", "method": {"name": "r²SCAN with spin–orbit coupling, in the projected form, by second variation, without the spins' canting", "program": "dft", "known_error": "On insulators with first-row d³ or high-spin d⁵ ions in our tests, it missed the measured anisotropy by up to 0.35 meV per magnetic atom. On eight of those in the DFT code, second variation missed by up to 0.13 meV, which was half of that crystal's measured value, and gave the wrong sign for one with a tiny anisotropy. r²SCAN has no unique form for spins that can tilt. On 60 random magnets with small cells, in the DFT code but with older PAW data and coarser k-meshes, the spin–orbit part in its multicollinear form, which we trust less, differed from the projected form's by a median of 21%, and had the other sign for 6."}, "notes": ["The anisotropy is for 0 K, and includes the dipolar energy. We haven't tested the orbital moments against measurements.", "An element's sites are numbered as they come in the structure.", "The remaining notes are on the crystal's structure and ground state.", "In our tests on oxides, the gap in r²SCAN with a U missed measured ones by 0.5 eV on average, and was about as often too wide as too narrow.", "r²SCAN+U can choose the wrong magnetic order, or give one to a crystal that really has none."], "caution": "Some of these results are doubtful; see the notes after them.", "structure": {"cell": {"a": 5.071, "c": 13.647}, "sites": [["In", "3a", 0, 0, 0], ["Al", "3a", 0, 0, 0.4881], ["Cr", "3a", 0, 0, 0.2864], ["Cr", "3a", 0, 0, 0.7921], ["O", "9b", 0.0179, 0.3449, 0.5491], ["O", "9b", 0.0269, 0.7285, 0.3906]], "relaxed_in": "r²SCAN+U (U = 1 eV on Cr)", "starting_structure": "a calculated one from the Alexandria database"}, "values": {"anisotropy_constant_MJ_per_m3": 0.02, "anisotropy_energy_meV_per_magnetic_atom": 0.0062, "easy_axis": "c", "direction_is_clear_of_the_known_error": false, "spin_magnetisation_T": 0.69, "orbital_moments_μB": {"spins along c": {"Cr1": -0.023, "Cr2": -0.024}, "spins along a": {"Cr1": -0.023, "Cr2": -0.022}}}, "ground_state": {"method": "r²SCAN+U", "program": "dft", "energy_above_hull_meV_per_atom": 54, "magnetic_order": "ferromagnetic"}, "notes_on_the_results": {"notes": ["Spin–orbit coupling is added to the collinear state by second variation. In r²SCAN the spin moments within atomic spheres are Cr1 2.47, Cr2 2.42 μB. This calculation leaves out the U, so its moments and gap differ from the ground state's. Without spin–orbit coupling, and on a rough k-mesh, the gap is about 2.6 eV.", "The easy axis comes out as c. Spins at right angles to it, along a, cost 0.0062 meV per magnetic atom more, so K = 0.0196 MJ/m³. K is less than semilocal functionals usually miss by in an insulator, so which direction is easier isn't settled.", "In meV per magnetic atom, the energy along a less that along c is made of +0.0049 from spin–orbit coupling in second variation and +0.0013 from the dipolar fields between the atoms (without a sample's shape). Half the change in each element's spin–orbit energy is In −0.0007, Al +0.0000, Cr +0.0049, O +0.0007. That splits what two elements cause together equally between them, and would add up to the first part if second order were exact.", "Orbital moments are means over a site's atoms, projected on orthogonalised (Löwdin) atomic orbitals, in second variation, and positive where parallel to the atom's spin.", "The anisotropy field 2|K|/M would be 0.071 T and the hardness 0.23, but no field, magnetic hardness or energy product is given as a value, since K's sign isn't settled.", "The dipolar part is summed over the spin density of the run without spin–orbit coupling. It leaves out each atom's field on itself, taking an atom to be all the points that lie nearest to it. With touching spheres as the atoms, it would be +0.0029 meV per magnetic atom, in place of +0.0013.", "In its projected form, r²SCAN sees the spin density only along the direction that is being tested, so a tilt of the spins away from that direction has no exchange field. Symmetry lets the spins cant when they lie along some of these directions. The projected form leaves out the energy of that canting, which can exceed the whole anisotropy, and reverse its sign. Second variation in the multicollinear form, which includes canting but can also give an ion a false anisotropy, above all one of spin ½, would make the whole energy along a less that along c −0.0010 meV per magnetic atom, in place of +0.0062, and a the easiest direction.", "The finest k-mesh has 784 points, with a smearing of 0.05 eV. The directions are compared by their free energies at that smearing. The PAW data and the cutoff, of 594 eV, are the defaults of the DFT code."]}, "run_times": {"this_property": ["r²SCAN single point (10 atoms, 98 k-points, spin-polarised): 12 s on 4 vCPUs (Intel Xeon).", "NumPy and SciPy, dipolar sum over the spin density: 6 s on 4 vCPUs (Intel Xeon).", "r²SCAN single point with force-theorem magnetic anisotropy, continued from the converged state, 3 runs (10 atoms, 98 k-points, spin-polarised): from 29 s to 2.1 min (784-point k-mesh for the non-self-consistent bands) on 4 vCPUs (Intel Xeon), summing to 4.2 min.", "Together these used 18 vCPU-minutes."]}}